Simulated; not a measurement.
{"formula": "HfO2", "space_group": "Pca2_1", "property": "phonon spectrum", "method": {"name": "harmonic phonons by finite displacements in r²SCAN", "program": "The DFT code for the forces and phonopy 4.13 for the interpolation, with our own scripts for the force constants and sums", "known_error": "In our tests of r²SCAN on insulators without moments, the highest optical frequency at Γ, without any longitudinal shift, was typically 1.3% from the measured one (91 crystals) and the entropy at 298 K 1.2% (62), with nine in ten within about 6 and 4%, but one soft polar mode was 30% too low."}, "notes": ["The force constants are from frozen waves at 8 distinct wavevectors, on a superlattice that is at least 10 Å across.", "The LO–TO splitting is from Born charges and ε∞ found by perturbation theory with r²SCAN.", "The optical frequencies at Γ are without the shift of the longitudinal modes.", "The sums over the modes are given whether or not the crystal survives to each temperature, and leave out anharmonicity and thermal expansion.", "An instability between the calculated wavevectors could be missed, as could a weak one to a uniform strain.", "The Debye temperature is that of a Debye spectrum with the same mean frequency, and can lie far from the usual one, which rests on the sound waves.", "The dispersion's lines are in the reciprocal axes of the conventional cell, and run from Γ up to the wave that doubles the primitive cell. A point with * is interpolated, which is least sure for the lowest branches, and can make a real mode imaginary. At ζ = 0 the longitudinal modes have their shift for that direction.", "Wavevectors q are in the reciprocal axes of the conventional cell.", "The values leave out spin–orbit coupling.", "The remaining notes are on the crystal's structure and ground state.", "The gap in r²SCAN is typically 20 to 30% too narrow, by our tests."], "structure": {"cell": {"a": 5.247, "b": 5.03, "c": 5.059}, "sites": [["Hf", "4a", 0.0325, 0.233, 0], ["O", "4a", 0.133, 0.43, 0.3604], ["O", "4a", 0.2321, 0.9612, 0.7499]], "relaxed_in": "r²SCAN", "starting_structure": "a calculated one from the Materials Project"}, "values": {"has_imaginary_modes": false, "highest_frequency_cm-1": 789, "optical_frequencies_at_gamma_cm-1": [122, 126, 127, 139, 143, 152, 160, 230, 235, 244, 258, 273, 310, 314, 324, 326, 333, 380, 382, 392, 410, 462, 487, 488, 531, 554, 587, 599, 639, 661, 684, 698, 742], "highest_longitudinal_frequency_at_gamma_cm-1": 789, "frequencies_at_zone_boundary_cm-1": {"q = (0, 1/2, 0)": [79, 92, 103, 106, 123, 147, 172, 188, 189, 196, 207, 207, 217, 253, 271, 288, 300, 326, 336, 372, 376, 404, 449, 475, 481, 514, 516, 539, 546, 565, 580, 626, 669, 703, 732, 787], "q = (1/2, 0, 0)": [84, 84, 103, 103, 134, 134, 179, 179, 184, 184, 201, 201, 237, 237, 281, 281, 350, 350, 388, 388, 400, 400, 436, 436, 483, 483, 500, 500, 594, 594, 638, 638, 681, 681, 727, 727], "q = (0, 0, 1/2)": [88, 88, 89, 89, 132, 132, 177, 177, 188, 188, 201, 201, 262, 262, 264, 264, 321, 321, 388, 388, 391, 391, 449, 449, 503, 503, 518, 518, 587, 587, 617, 617, 680, 680, 722, 722], "q = (1/2, 1/2, 0)": [90, 90, 120, 120, 126, 126, 168, 168, 199, 199, 205, 205, 235, 235, 308, 308, 347, 347, 391, 391, 424, 424, 459, 459, 473, 473, 493, 493, 581, 581, 589, 589, 674, 674, 748, 748], "q = (0, 1/2, 1/2)": [98, 98, 107, 107, 137, 137, 161, 161, 195, 195, 205, 205, 271, 271, 288, 288, 346, 346, 383, 383, 423, 423, 468, 468, 498, 498, 538, 538, 546, 546, 564, 564, 682, 682, 739, 739], "q = (1/2, 1/2, 1/2)": [105, 105, 105, 105, 115, 115, 115, 115, 221, 221, 221, 221, 294, 294, 294, 294, 387, 387, 387, 387, 474, 474, 474, 474, 504, 504, 504, 504, 547, 547, 547, 547, 701, 701, 701, 701], "q = (1/2, 0, 1/2)": [107, 107, 107, 107, 153, 153, 153, 153, 186, 186, 186, 186, 284, 284, 284, 284, 387, 387, 387, 387, 443, 443, 443, 443, 498, 498, 498, 498, 580, 580, 580, 580, 704, 704, 704, 704]}, "dispersion_cm-1": {"(ζ, 0, 0)": {"ζ = 0": [0, 0, 0, 122, 126, 127, 139, 143, 152, 160, 230, 236, 244, 258, 310, 314, 317, 326, 326, 333, 380, 392, 410, 462, 483, 487, 531, 554, 587, 599, 611, 661, 684, 685, 713, 742], "ζ = 1/4*": [47, 54, 96, 120, 123, 133, 137, 155, 165, 175, 227, 230, 238, 248, 289, 299, 339, 341, 346, 366, 388, 395, 412, 456, 474, 492, 516, 534, 590, 598, 618, 656, 681, 684, 717, 738], "ζ = 1/2": [84, 84, 103, 103, 134, 134, 179, 179, 184, 184, 201, 201, 237, 237, 281, 281, 350, 350, 388, 388, 400, 400, 436, 436, 483, 483, 500, 500, 594, 594, 638, 638, 681, 681, 727, 727]}, "(0, ζ, 0)": {"ζ = 0": [0, 0, 0, 122, 126, 127, 139, 145, 152, 160, 235, 244, 258, 273, 297, 310, 314, 324, 326, 333, 380, 382, 410, 462, 487, 488, 512, 552, 587, 599, 639, 652, 661, 684, 698, 789], "ζ = 1/4*": [49, 56, 98, 121, 123, 124, 147, 158, 164, 177, 229, 233, 244, 263, 285, 292, 307, 327, 335, 362, 376, 395, 410, 469, 486, 505, 514, 552, 569, 579, 605, 635, 662, 696, 722, 788], "ζ = 1/2": [79, 92, 103, 106, 123, 147, 172, 188, 189, 196, 207, 207, 217, 253, 271, 288, 300, 326, 336, 372, 376, 404, 449, 475, 481, 514, 516, 539, 546, 565, 580, 626, 669, 703, 732, 787]}, "(0, 0, ζ)": {"ζ = 0": [0, 0, 0, 125, 126, 127, 139, 143, 152, 183, 230, 235, 244, 261, 273, 310, 317, 324, 326, 379, 382, 392, 410, 423, 487, 488, 531, 554, 587, 588, 639, 661, 674, 684, 698, 742], "ζ = 1/4*": [48, 49, 99, 114, 118, 136, 139, 148, 171, 196, 225, 225, 250, 261, 269, 290, 313, 327, 355, 378, 400, 411, 415, 422, 479, 491, 526, 564, 572, 596, 625, 634, 675, 691, 705, 736], "ζ = 1/2": [88, 88, 89, 89, 132, 132, 177, 177, 188, 188, 201, 201, 262, 262, 264, 264, 321, 321, 388, 388, 391, 391, 449, 449, 503, 503, 518, 518, 587, 587, 617, 617, 680, 680, 722, 722]}}, "density_of_states": {"bin_width_cm-1": 40, "percent_of_modes": [0, 2, 10, 9, 7, 7, 5, 5, 4, 8, 6, 6, 7, 4, 6, 3, 2, 5, 3, 1]}, "mean_frequency_cm-1": 367, "mean_frequency_by_element_cm-1": {"Hf": 165, "O": 469}, "debye_temperature_of_the_mean_frequency_K": 705, "widest_gap_cm-1": 0, "zero_point_energy_meV_per_atom": 68.3, "vibrational_free_energy_meV_per_atom": {"50 K": 68, "100 K": 67, "200 K": 58, "298 K": 42, "600 K": -41, "1000 K": -208}, "vibrational_entropy_J_per_K_mol_atoms": {"50 K": 1.1, "100 K": 4.5, "200 K": 12.0, "298 K": 18.8, "600 K": 33.6, "1000 K": 45.7}, "isochoric_heat_capacity_J_per_K_mol_atoms": {"50 K": 2.7, "100 K": 7.4, "200 K": 14.7, "298 K": 18.8, "600 K": 23.0, "1000 K": 24.2}, "isochoric_specific_heat_at_298_K_J_per_g_K": 0.268, "mean_on_site_force_constant_N_per_m": {"Hf": 362, "O": 230}, "rms_displacement_along_one_axis_at_298_K_Å": {"Hf": 0.052, "O": 0.068}, "rms_displacement_along_one_axis_at_0_K_Å": {"Hf": 0.026, "O": 0.051}, "rms_displacement_by_axis_at_298_K_Å": {"Hf": {"a": 0.051, "b": 0.052, "c": 0.053}, "O": {"a": 0.066, "b": 0.067, "c": 0.07}}}, "measured": ["Measured on HfO2 (P21/c): Debye temperature 484 K (polycrystal, from elastic constants, from sonic-resonance elastic moduli).", "Measured on HfO2 (phase not stated): heat capacity 60.25 J/(mol K) (298.15 K).", "Measured on HfO2 (phase not stated): heat capacity 60.25 J/(mol K), or 20.08 J/(K·mol of atoms) (298.15 K).", "Measured on HfO2 (phase not stated): heat capacity 60.3 J/(mol K), or 20.1 J/(K·mol of atoms) (298 K).", "Measured on HfO2 (P21/c): highest zone-centre phonon 773 cm⁻¹ (Raman scattering).", "Measured on HfO2 (hafnia): standard entropy 14.18 cal/(mol K) (298.15 K).", "Measured on HfO2 (monoclinic, P21/c): standard entropy 14.18 cal/(mol K) (298 K).", "Measured on HfO2 (monoclinic, P21/c): standard entropy 59.4 J/(mol K), or 19.8 J/(K·mol of atoms) (298 K)."], "ground_state": {"method": "r²SCAN", "program": "dft", "energy_above_hull_meV_per_atom": 20, "magnetic_order": "none"}, "notes_on_the_results": {"notes": ["The zone's boundary is listed only where a wave doubles the cell. The softest mode there has 89% of its kinetic energy on Hf and 11% on O, and moves the atoms mostly along c.", "The spectrum has no gap wider than 6 cm⁻¹.", "The remaining notes are on the crystal's structure and ground state.", "The crystal lies 20 meV per atom above another structure of this formula, a measured one (COD 1528988) in space group P2_1/c."]}, "run_times": {"this_property": ["r²SCAN single point, 19 runs (12 atoms, 128 k-points): 19 to 77 s each on 4 vCPUs, summing to 15 min.", "r²SCAN single point, 63 runs (24 atoms): from 14 s (64 k-points) to 38 s (4×4×4 k-mesh) on 16 vCPUs, summing to 25 min.", "r²SCAN DFPT permittivity and Born charges with their ground state (12 atoms, 96 k-points): 69 s on 16 vCPUs (AMD EPYC).", "phonopy, phonon spectrum and thermal properties from given force constants (12 atoms): 6 s on 4 vCPUs (Intel Xeon).", "phonopy, phonon density of states from given force constants (12 atoms): 3 s on 4 vCPUs (Intel Xeon).", "phonopy, phonon dispersion from given force constants (12 atoms): 2 s on 4 vCPUs (Intel Xeon).", "Together these used 8.1 vCPU-hours."]}}